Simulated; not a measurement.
{"formula": "C9H15BN8", "space_group": "P-1", "property": "orbital make-up of the electronic states", "method": {"name": "r²SCAN+rVV10, with Löwdin's projections of the states", "program": "our DFT code", "known_error": "In our tests on 61 crystals, our DFT code and VASP agreed within 0.05 eV on a centre and 1 point on a share nine times in ten, but another choice of orbitals often changes a share by 10 to 60% of itself, and typically moves a centre by 0.1 eV, or by 0.3 for an early metal's d and 0.7 for a metal's p."}, "notes": ["Our DFT code projects the states on free atoms' orbitals, made orthogonal by Löwdin's method, and our own script averages over energy, so counts and shares are approximate.", "A shell's centre is the mean energy of the middle 80% of its filled states, over all its element's atoms, and its marks are the means around their 10% and 90% points. Its count includes its share of the bonds, so a formally empty shell has one too.", "What a shell has below the lowest energy that is counted, as in the 2s bands of N, O and F, is left out, so its count can be short.", "Energies are from the valence-band top, and states are counted down to −12 eV. A shell may have gaps between its marks, so its centre is a mean and needn't be a level. Weight in a distant band can pull a mark far out, and the centre too.", "The shares of the highest filled and the lowest empty state are means over any states that are degenerate with them. Those within 0.3 eV can differ, since a flatter band nearby can outweigh that state.", "The rest of the states lies in shells that aren't named, such as most elements' outer s, or in no orbital, as between the atoms.", "The remaining notes are on the crystal's structure and ground state.", "In a crystal of molecules, the gap in r²SCAN+rVV10 was typically 35 to 45% narrower than by G₀W₀ in our tests."], "structure": {"cell": {"a": 6.949, "b": 8.809, "c": 10.023, "alpha": 83.29, "beta": 88.76, "gamma": 86.66}, "sites": [["C", "2i", 0.0564, 0.3235, 0.2902], ["C", "2i", 0.1048, 0.31, 0.6649], ["C", "2i", 0.155, 0.1557, 0.8902], ["C", "2i", 0.171, 0.4521, 0.1216], ["C", "2i", 0.2383, 0.0153, 0.9335], ["C", "2i", 0.2631, 0.0503, 0.7122], ["C", "2i", 0.2712, 0.93, 0.3287], ["C", "2i", 0.3998, 0.7312, 0.432], ["C", "2i", 0.4086, 0.8043, 0.8199], ["H", "2i", 0.0488, 0.6934, 0.3516], ["H", "2i", 0.0364, 0.7487, 0.6451], ["H", "2i", 0.0842, 0.2414, 0.9455], ["H", "2i", 0.1323, 0.4107, 0.713], ["H", "2i", 0.1832, 0.3148, 0.5694], ["H", "2i", 0.1985, 0.5077, 0.0216], ["H", "2i", 0.2038, 0.0436, 0.3064], ["H", "2i", 0.2575, 0.9538, 0.0327], ["H", "2i", 0.2972, 0.0279, 0.6101], ["H", "2i", 0.3127, 0.7136, 0.8537], ["H", "2i", 0.4608, 0.6455, 0.5078], ["H", "2i", 0.4232, 0.5076, 0.6964], ["H", "2i", 0.4591, 0.7928, 0.718], ["H", "2i", 0.4859, 0.3966, 0.8799], ["H", "2i", 0.5309, 0.7988, 0.887], ["B", "2i", 0.4577, 0.5662, 0.2335], ["N", "2i", 0.0279, 0.3602, 0.1566], ["N", "2i", 0.1729, 0.1751, 0.7525], ["N", "2i", 0.2064, 0.3857, 0.3371], ["N", "2i", 0.2796, 0.4691, 0.2267], ["N", "2i", 0.304, 0.9522, 0.8208], ["N", "2i", 0.313, 0.8404, 0.2337], ["N", "2i", 0.3216, 0.868, 0.4541], ["N", "2i", 0.3969, 0.7115, 0.3017]], "relaxed_in": "r²SCAN+rVV10", "starting_structure": "a measured one from the Crystallography Open Database"}, "values": {"filled_shells": {"C 2p": {"electrons_per_atom": 2.7, "centre_eV": -4.64, "lower_mark_eV": -9.0, "upper_mark_eV": -0.3}, "H 1s": {"electrons_per_atom": 0.7, "centre_eV": -5.2, "lower_mark_eV": -9.9, "upper_mark_eV": -1.5}, "B 2p": {"electrons_per_atom": 2.1, "centre_eV": -2.45, "lower_mark_eV": -6.6, "upper_mark_eV": -0.7}, "N 2p": {"electrons_per_atom": 3.4, "centre_eV": -3.93, "lower_mark_eV": -9.5, "upper_mark_eV": -0.4}}, "shares_within_0.3_eV_of_the_valence_band_top_percent": {"C 2p": 56, "N 2p": 38, "H 1s": 3, "B 2p": 1, "the rest": 2}, "shares_within_0.3_eV_of_the_conduction_band_bottom_percent": {"C 2p": 52, "N 2p": 36, "H 1s": 5, "the rest": 7}, "shares_of_the_highest_filled_state_percent": {"C 2p": 87, "N 2p": 10, "H 1s": 1, "B 2p": 1, "the rest": 1}, "shares_of_the_lowest_empty_state_percent": {"C 2p": 51, "N 2p": 35, "H 1s": 6, "the rest": 8}}, "ground_state": {"method": "r²SCAN+rVV10", "program": "our DFT code", "energy_above_hull_meV_per_atom": 252, "magnetic_order": "none"}, "run_times": {"this_property": ["Our DFT code, r²SCAN+rVV10 single point with density of states (66 atoms, 36 k-points, 336-point k-mesh for the density of states): 3.7 min on 16 vCPUs (Intel Xeon)."]}}